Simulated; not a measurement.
{"formula": "La3AlS6", "space_group": "Cmc2_1", "property": "lattice thermal conductivity", "of": {"temperature_K": 600}, "method": {"name": "the phonons' Boltzmann equation with three-phonon, four-phonon and isotope scattering, and wave-like tunnelling between branches, on forces from r²SCAN+rVV10", "program": "The DFT code, phono3py 4.13 and FourPhonon 1.3, with our own scripts for the force constants", "known_error": "In our test of r²SCAN near 300 K on 44 crystals that are bonded in three dimensions, it lay typically 13% above single crystals' measured values and 50% above polycrystals', and one in ten was off by a factor of 2."}, "notes": ["The crystal is taken as perfectly ordered, and any mixing of its elements on one kind of site, as in a solid solution, would usually lower the conductivity, and greatly if their masses differ widely.", "The conductivity is a mean over directions, for the perfect lattice as it is at 0 K, whether or not that survives to this temperature.", "The force constants were fitted to the forces in 70 randomly displaced supercells, with Born charges found by perturbation theory with r²SCAN.", "The strongest bonds set the cubic forces' share, which says little of a loosely held atom.", "The carriers' medians are weighted by the heat that each mode carries, and that of the free path needn't be the product of the other two. These medians follow whichever modes still carry the heat, so more scattering can raise them.", "Branches are counted from the lowest at each wavevector.", "The phonons' mesh has 270 wavevectors, and a listed mode's share of the heat is that of all its equivalent wavevectors together. The modes nearest Γ also stand for the longer waves that the mesh misses, so their shares, and those of the lowest frequencies, depend on the mesh.", "Tunnelling between branches is in the conductivity, and is left out of the shares of the heat and of the medians.", "An element's sites are numbered in the order in which the structure lists them.", "Wavevectors q are in the reciprocal axes of the conventional cell.", "The remaining notes are on the crystal's structure and ground state.", "The gap in r²SCAN+rVV10 is typically 20 to 30% too narrow, by our tests."], "values": {"conductivity_W_per_m_K": 1.7, "conductivity_by_axis_W_per_m_K": {"a": 1.7, "b": 1.5, "c": 2.0}, "isotopically_pure_conductivity_W_per_m_K": 1.7, "conductivity_in_100_nm_grains_W_per_m_K": 1.2, "conductivity_by_axis_within_one_100_nm_grain_W_per_m_K": {"a": 1.2, "b": 1.1, "c": 1.4}, "frequency_below_which_heat_is_carried_in_100_nm_grains_cm-1": {"50%": 42, "90%": 115}, "percent_of_heat_by_the_lowest_three_branches_in_100_nm_grains": 73, "lattice_thermal_diffusivity_mm2_per_s": 1.1, "isochoric_heat_capacity_MJ_per_m3_K": 1.56, "heat_carriers": {"median_free_path_nm": 38, "median_speed_km_per_s": 2.3, "median_lifetime_ps": 14, "percent_of_heat_capacity_that_carries_half_the_heat": 0.46}, "frequency_below_which_heat_is_carried_cm-1": {"50%": 38, "90%": 89}, "percent_of_heat_by_frequency_cm-1": {"0 to 40": 60, "40 to 60": 22, "60 to 80": 6, "80 to 100": 3, "100 to 120": 2, "120 to 140": 1, "over 140": 5}, "percent_of_heat_by_branch": {"1": 21, "2": 32, "3": 29, "4": 2, "5": 3, "6": 1, "7 to 60": 13}, "modes_that_carry_the_most_heat": [{"branch": 3, "at": "q = (0, 0, 1/9)", "equivalent_wavevectors": 2, "frequency_cm-1": 29, "speed_km_per_s": 5.2, "lifetime_ps": 42, "percent_of_heat": 6.5}, {"branch": 3, "at": "q = (1/5, 0, 0)", "equivalent_wavevectors": 2, "frequency_cm-1": 31, "speed_km_per_s": 5.0, "lifetime_ps": 32, "percent_of_heat": 5.2}, {"branch": 2, "at": "q = (1/5, 0, 1/9)", "equivalent_wavevectors": 4, "frequency_cm-1": 23, "speed_km_per_s": 2.7, "lifetime_ps": 56, "percent_of_heat": 4.6}, {"branch": 2, "at": "q = (0, 1/3, 1/9)", "equivalent_wavevectors": 4, "frequency_cm-1": 27, "speed_km_per_s": 2.6, "lifetime_ps": 34, "percent_of_heat": 3.4}, {"branch": 3, "at": "q = (0, 1/3, 0)", "equivalent_wavevectors": 2, "frequency_cm-1": 38, "speed_km_per_s": 4.5, "lifetime_ps": 18, "percent_of_heat": 3.3}, {"branch": 3, "at": "q = (1/5, 0, 1/9)", "equivalent_wavevectors": 4, "frequency_cm-1": 39, "speed_km_per_s": 4.5, "lifetime_ps": 14, "percent_of_heat": 3.2}, {"branch": 2, "at": "q = (1/5, 1/3, 1/9)", "equivalent_wavevectors": 8, "frequency_cm-1": 30, "speed_km_per_s": 2.5, "lifetime_ps": 21, "percent_of_heat": 3.1}, {"branch": 1, "at": "q = (1/5, 1/3, 1/9)", "equivalent_wavevectors": 8, "frequency_cm-1": 28, "speed_km_per_s": 2.4, "lifetime_ps": 20, "percent_of_heat": 2.6}], "heat_capacity_weighted_anharmonic_linewidth_percent_of_frequency": 3.3, "cubic_forces_at_classical_thermal_displacements_percent_of_harmonic": 26, "four_phonon_percent_of_heat_carrying_phonons_scattering": 8, "tunnelling_percent_of_conductivity": 13}, "structure": {"cell": {"a": 11.137, "b": 13.865, "c": 6.699}, "sites": [["La", "4a", 0, 0.1043, 0], ["La", "8b", 0.1857, 0.3983, 0.07], ["Al", "4a", 0, 0.3037, 0.6166], ["S", "4a", 0, 0.2841, 0.2827], ["S", "4a", 0, 0.4567, 0.744], ["S", "8b", 0.1596, 0.2391, 0.7747], ["S", "8b", 0.1606, 0.0219, 0.2862]], "relaxed_in": "r²SCAN+rVV10", "starting_structure": "a calculated one from the Open Quantum Materials Database"}, "ground_state": {"method": "r²SCAN+rVV10", "program": "dft", "energy_above_hull_meV_per_atom": 18, "magnetic_order": "none"}, "notes_on_the_results": {"notes": ["The conductivity would be 8% higher without four-phonon scattering, and unchanged in the relaxation-time approximation.", "Our own correction for the longest sound waves, which phono3py's mesh samples poorly, gives 16% of the conductivity.", "The grains' walls are taken to scatter every phonon. The conductivity in grains includes 0.23 W/(m K) of tunnelling, which was calculated again with the walls' scattering added to the modes' widths. The values by axis within one grain include tunnelling.", "Tunnelling isn't calculated again for the mean values without four-phonon scattering and with one isotope of each element, but is held at 0.23 W/(m K).", "By the fitted force constants, the lowest optical mode at Γ is 65 cm⁻¹, with 79% of its kinetic energy on La (39% on La2 and 39% on La1) and 18% on S; and the lowest mode of the waves that double the cell, at q = (1/2, 1/2, 0), is 40 cm⁻¹, with 73% of its kinetic energy on La (42% on La2 and 31% on La1) and 24% on S (11% on S4). Under 40 cm⁻¹ the fit can be off by tens of cm⁻¹, and can hide a weak instability. A mode can be low because its atoms are heavy, so these shares needn't show which atom is held most loosely.", "A separate calculation of its harmonic spectrum, by frozen waves, found no imaginary mode at its own wavevectors."]}, "run_times": {"this_property": ["Drawing of randomly displaced supercells: 2 s on 4 vCPUs (Intel Xeon).", "r²SCAN+rVV10 single point, 39 runs: from 21 s (60 atoms, 4 k-points) to 3.0 min (60 atoms, 12 k-points) on 4 vCPUs, summing to 47 min.", "r²SCAN+rVV10 single point, 33 runs: from 9 s (80 atoms, 3 k-points) to 54 s (100 atoms, 9 k-points) on 16 vCPUs, summing to 13 min.", "r²SCAN+rVV10 single point, 2 runs (80 atoms, 4 k-points): 3 s each on one H100 GPU.", "r²SCAN DFPT permittivity and Born charges with their ground state (20 atoms, 32 k-points, further k-points of its own for the field's response): 90 s on 4 vCPUs (Intel Xeon 6975P-C).", "phono3py and FourPhonon, phonon Boltzmann transport with three-phonon scattering and randomly sampled four-phonon processes, after a fit of force constants to given forces (20 atoms, 270 three-phonon q-points): 5.5 min on 16 vCPUs (Intel Xeon).", "Together these used 8.1 vCPU-hours and 7 s of an H100."]}}